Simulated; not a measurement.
{"series": "Y adatoms on TiN(111), with different endings", "what_changes": "the surface's ending", "about": "These values are gathered from the members' own records, and the series may have further members that aren't given here. A pair of members is compared in the methods that have both. The methods disagree on it if two put it in opposite orders, each by more than any stated margin, and it's otherwise too close to tell if one is within that margin. Signs are counted likewise. A percentage is null where the mean size is within the margin. Agreement between methods doesn't show that they're right.", "quantities": [{"quantity": "adsorption energy, in eV", "methods_and_checks": ["Plane-wave PAW in the DFT code. Sites and paths were searched on a learned potential that was corrected to each member's first method, and were converged in every semilocal one, while any hybrid's values are single points. An adsorption energy is from the clean slab and the free atom, and is negative where the atom binds. Against 26 measured adsorption energies of metal atoms, nearly all on metals, r²SCAN+rVV10's median error is 26% (0.53 eV; always guessing the measured median gives 15%), and it binds too strongly in 21. That misses our mark of 10%."], "members": [{"member": "TiN(111), with a full layer of F in the places of the next N", "note": "Its own record lists a doubt, and the adatom is only metastable on the surface.", "r²SCAN+rVV10": -3.229, "rev-vdW-DF2": -3.099, "RPBE": -2.857}, {"member": "TiN(111), with a full layer of NH in the places of the next N", "note": "Its own record lists a doubt. Its lowest site has opened a bond of the surface's caps.", "r²SCAN+rVV10": -5.513, "rev-vdW-DF2": -5.445, "RPBE": -4.789}, {"member": "TiN(111), with a full layer of O in the places of the next N", "r²SCAN+rVV10": -6.31, "rev-vdW-DF2": -6.421, "RPBE": -5.627}, {"member": "bare TiN(111), ending in Ti", "note": "Its own record lists a doubt.", "rev-vdW-DF2": -4.58, "r²SCAN+rVV10": -4.721, "RPBE": -4.101}], "agreement": {"margin": 0.02, "all methods": {"on_each_member's_sign": {"agree": 4, "disagree": 0}, "on_each_pair's_order": {"agree": 6, "disagree": 0}}, "rev-vdW-DF2 against r²SCAN+rVV10": {"on_each_member's_sign": {"agree": 4, "disagree": 0}, "on_each_pair's_order": {"agree": 6, "disagree": 0}, "mean_difference": 0.057, "mean_absolute_difference_as_percent_of_the_mean_size": 2.3, "mean_absolute_difference_in_changes_between_members_as_percent_of_their_mean_size": 8.2}, "RPBE against r²SCAN+rVV10": {"on_each_member's_sign": {"agree": 4, "disagree": 0}, "on_each_pair's_order": {"agree": 6, "disagree": 0}, "mean_difference": 0.6, "mean_absolute_difference_as_percent_of_the_mean_size": 12.1, "mean_absolute_difference_in_changes_between_members_as_percent_of_their_mean_size": 11.2}}}, {"quantity": "barrier for hopping, in the easiest direction, in eV", "methods_and_checks": ["Plane-wave PAW in the DFT code. Sites and paths were searched on a learned potential that was corrected to each member's first method, and were converged in every semilocal one, while any hybrid's values are single points. A barrier for hopping is the highest saddle on the lowest route that was found from the adatom's lowest site to a copy of it, less that site's energy. On flat faces, mostly of metals, r²SCAN+rVV10's barriers have a median error of 26% against 87 measurements, which misses our mark of 20%. Only 9 of them weren't on metals."], "members": [{"member": "TiN(111), with a full layer of NH in the places of the next N", "note": "Its own record lists a doubt. Its lowest site has opened a bond of the surface's caps.", "rev-vdW-DF2": 1.318}, {"member": "TiN(111), with a full layer of O in the places of the next N", "r²SCAN+rVV10": 0.883, "rev-vdW-DF2": 0.828, "RPBE": 0.81}, {"member": "bare TiN(111), ending in Ti", "note": "Its own record lists a doubt.", "rev-vdW-DF2": 0.06, "r²SCAN+rVV10": 0.076, "RPBE": 0.062}], "agreement": {"margin": 0.02, "all methods": {"on_each_member's_sign": {"agree": 2, "disagree": 0}, "on_each_pair's_order": {"agree": 1, "disagree": 0}}, "r²SCAN+rVV10 against rev-vdW-DF2": {"on_each_member's_sign": {"agree": 2, "disagree": 0}, "on_each_pair's_order": {"agree": 1, "disagree": 0}, "mean_difference": 0.0355, "mean_absolute_difference_as_percent_of_the_mean_size": 8.0, "mean_absolute_difference_in_changes_between_members_as_percent_of_their_mean_size": 5.1}, "RPBE against rev-vdW-DF2": {"on_each_member's_sign": {"agree": 2, "disagree": 0}, "on_each_pair's_order": {"agree": 1, "disagree": 0}, "mean_difference": -0.008, "mean_absolute_difference_as_percent_of_the_mean_size": 2.3, "mean_absolute_difference_in_changes_between_members_as_percent_of_their_mean_size": 2.6}}}]}